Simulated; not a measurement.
{"what": "Modifying a surface, as before an etch: added F, on Si(111), with one F on each top Si atom", "coverage": "6 F atoms in the cell, which is 5.2 per nm², or 2/3 for each (1×1) cell of the unreconstructed face", "series": "The coverage changes, through 2, 4, 6, 8 and 12 in the cell.", "method": "Plane-wave PAW DFT in our DFT code, with a smooth cutoff centred on 570 eV, a Γ-centred 3×3 mesh, a dipole correction, and Gaussian smearing of 0.02 eV, extrapolated to zero. Slabs and gases were relaxed in r²SCAN+rVV10. RPBE, rev-vdW-DF2 and HSE06 are single points on the r²SCAN+rVV10 structures and lattice, and of those only rev-vdW-DF2 has dispersion. The cell keeps the untreated lattice, so a modified layer can be strained. Energies have no zero-point, thermal or spin–orbit terms, and none is a barrier. Each slab's energy had a search for lower electronic states, spin-polarised ones included (a lighter one in HSE06). Each gas is the lowest of a few shapes, in each functional's own lowest spin, which needn't be the measured ground state.", "starting_surface": "F₉H₉Si₅₄, over 115.2 Å². The slab was cut from the bulk crystal, with 3 bilayers and an H-capped back. The lowest bilayer and its H are held. The full, ordered layer is an idealised ending.", "search": "Basin hopping with short anneals, on the learned potentials PET-MAD-XS and PET-MAD-S (1.6), which have no spin, tried 7,016 structures, with the added atoms on the surface, in its bonds and beneath it. From the lowest, 400 more were tried on another learned potential. The lowest structures at a neighbouring coverage (after a further search) were also tried here, first on a learned potential. The surface's own atoms could move, but none was added or lost. A structure didn't count if a molecule had come off, if two like added atoms had bonded, if one lay among the held atoms, or if it stood over 6 Å above the starting top. DFT calculated 20 of them and relaxed 10, with PET-MAD-S choosing the optimiser's steps. The lowest in this cell needn't be the real surface's form, nor one that it can reach.", "known_errors": "This kind's check against measurements passed for structures, and missed for energies and levels. In r²SCAN+rVV10, 25 bond lengths of adatoms on metals, Si and Ge were off by a mean 1.3% (0.03 Å), and the commonest site was right in all 30 layers, though for I on Ni(100) the lowest structure was a rebuilt one, and not the measured overlayer. It overbound H, O, Cl and I on metals by a mean 12% of the bond to the free atom (0.41 eV in 14 cases, against a mark of 8%), and by 28% in the four with a halogen. On those 14, rev-vdW-DF2 erred by 12% and RPBE by 5%. They take the lowest calculated coverage, which can be below the measured one. In r²SCAN+rVV10, eight changes of a work function, ionisation energy or electron affinity were off by a mean 38% (0.51 eV, against a mark of 25%), and 11 of 12 measured signs were right. The largest error was 87% (2.6 eV), for O on diamond, where the search found a rebuilt layer that the real surface needn't have. No binding energy was checked on a semiconductor. Against nine measured enthalpies of reactions among main-group gases, the bare electronic energies were off by a mean 2% (0.16 eV) in r²SCAN+rVV10, 8% in RPBE, 5% in rev-vdW-DF2 and 2% in HSE06. Against four of tungsten's fluorides, which also lack spin–orbit coupling, r²SCAN+rVV10 overbound by a mean 7% (0.9 eV). Removal energies haven't been checked against measurements, and aren't etch rates. They can jump by several eV between coverages, with how well the hole heals. Of about 1,600 whose remaining atoms another calculation also reached, a fifth were over 10% lower with the rest in its lowest known form. RPBE's removal energies can be far below the others'. In one test each on Si, TiN and HfO₂, relaxing the slabs in RPBE at its own volume raised them by 1, 5 and 19% (up to 0.65 eV), which closed under a fifth of that difference. A second search, twice as hard and from another seed, ended over 0.05 eV a cell above or below the first in 3 of 78 plain overlayers, and in 33 of 76 rebuilt layers. Those 33 differed by a median 3% of the mean reaction energy (0.04 eV), and four by over 10%. On the same structures and one k-point, VASP differed from our DFT code by a mean 0.7% in both 173 reaction energies (0.01 eV) and 100 removal energies (0.03 eV). Lower structures can still have been missed. A rebuilt layer's shift of levels depends on the structure that its search ended in, which all the methods share. In 76 such layers a second search moved it by a mean 22% (0.24 eV) in r²SCAN+rVV10, and by up to 2 eV, with a change of sign. It moved 78 plain overlayers' shifts by a mean 4%, and seven of those by 0.05 to 0.5 eV.", "lowest_structure_in_r²SCAN+rVV10": "Back bonds broken in the cell: 7. Added atoms that lie beneath a neighbour: 0. Atoms other than H, N, O, S and halogens that lie over 1.2 Å from the starting places that they best match: 4 Si (up to 4.0 Å; 1 lifted by over 1.5 Å, and at most 2.3). New bonds among the surface's own atoms: 4 Si–Si.", "reaction_energies_eV (negative is downhill)": [{"reaction": "1/2 F₂(g) → F(surface)", "mean_from_the_starting_surface": {"r²SCAN+rVV10": -3.92, "RPBE": -3.43, "rev-vdW-DF2": -3.71, "HSE06": -3.74}, "methods_on_its_sign": "they agree", "mean_from_4_to_6_in_the_cell": {"r²SCAN+rVV10": -4.12, "RPBE": -3.52, "rev-vdW-DF2": -3.88, "HSE06": -3.93}}, {"reaction": "F(g) → F(surface)", "mean_from_the_starting_surface": {"r²SCAN+rVV10": -4.79, "RPBE": -4.41, "rev-vdW-DF2": -4.88, "HSE06": -4.52}, "methods_on_its_sign": "they agree"}, {"reaction": "HF(g) → F(surface) + 1/2 H₂(g)", "mean_from_the_starting_surface": {"r²SCAN+rVV10": -1.11, "RPBE": -0.73, "rev-vdW-DF2": -1.0, "HSE06": -0.84}, "methods_on_its_sign": "they agree"}], "taking_off_an_atom": {"about": "The energy to take one atom of the surface into the gas, alone or with ligands from within 5 Å. PET-MAD-S ranked up to 12 unlike atoms that have enough within that reach, mostly with only their own and the nearest others, and DFT relaxed what the easiest of those left behind. That had no further search, so each value is an upper bound on its reaction's energy in this cell. A lone atom was taken from a modified site. Bonds and moves are net changes, since a like atom can drop into the hole. Only these products were tried.", "from_this_surface": [{"leaves_as": "SiF₃(g)", "its_unpaired_electrons_in_r²SCAN+rVV10": 1, "energy_eV": {"r²SCAN+rVV10": 3.18, "RPBE": 2.56, "rev-vdW-DF2": 3.1, "HSE06": 2.93}, "methods_on_the_sign": "they agree", "bonds_cut": {"Si–Si": 1}, "its_ligands": "It had 3 of its 3 ligands already.", "atoms_tried": 8, "largest_move_of_the_rest_Å": 0.23}, {"leaves_as": "SiF₂(g)", "its_unpaired_electrons_in_r²SCAN+rVV10": 0, "energy_eV": {"r²SCAN+rVV10": 2.37, "RPBE": 1.53, "rev-vdW-DF2": 1.92, "HSE06": 1.95}, "methods_on_the_sign": "they agree", "bonds_cut": {"Si–Si": 1, "Si–F": 1}, "net_bonds_gained_by_the_rest": {"Si–F": 1}, "its_ligands": "It had 2 of its 2 ligands already.", "atoms_tried": 8, "largest_move_of_the_rest_Å": 1.89}, {"leaves_as": "SiF₄(g)", "its_unpaired_electrons_in_r²SCAN+rVV10": 0, "energy_eV": {"r²SCAN+rVV10": 2.0, "RPBE": 0.63, "rev-vdW-DF2": 1.69, "HSE06": 1.41}, "methods_on_the_sign": "they agree", "bonds_cut": {"Si–Si": 1, "Si–F": 1}, "net_bonds_gained_by_the_rest": {"Si–Si": 1}, "its_ligands": "It had 3 of its 4 ligands, and took 1 from other atoms.", "atoms_tried": 8, "largest_move_of_the_rest_Å": 2.7, "with_the_rest_in_its_lowest_known_form": {"about": "Another calculation reached a lower structure of the remaining atoms, by taking SiF₂ off the surface with added F (4 in the cell), in another structure of that surface. Getting there from this one may take several hops, which weren't calculated.", "energy_eV": {"r²SCAN+rVV10": 0.15, "RPBE": -0.44, "rev-vdW-DF2": 0.11, "HSE06": -0.32}}}], "from_the_starting_surface": [{"leaves_as": "SiF(g)", "its_unpaired_electrons_in_r²SCAN+rVV10": 1, "energy_eV": {"r²SCAN+rVV10": 6.09, "RPBE": 4.98, "rev-vdW-DF2": 5.43, "HSE06": 6.03}, "methods_on_the_sign": "they agree", "bonds_cut": {"Si–Si": 3}, "its_ligands": "It had 1 of its 1 ligand already.", "atoms_tried": 2, "largest_move_of_the_rest_Å": 0.16, "doubts": ["Some of these results are doubtful; see the notes after them."], "notes_on_the_results": {"doubts": ["It has little or no gap in r²SCAN+rVV10, and the mesh was chosen for a slab with one."]}}]}, "the_modified_layer": {"about": "All in r²SCAN+rVV10, as means over each group. For the surface's own atoms, two numbers are the values before and after the modification. Bonds are judged by distance. A back bond joins two of the starting surface's atoms, other than H and terminal groups, and counts as broken once it's 25% longer or another atom has gone into it. ICOHP (more negative for a stronger covalent bond, and not a bond energy) and the bond order ICOBI come from our DFT code's own, still provisional projection, and compare only between bonds of the same elements. Bader's charges are left out where their basins are in doubt. Löwdin's depend on the projection, and show only trends.", "added_atoms": [{"atoms": "6 F, bonded to 1 Si", "height_over_those_Å": 0.43, "Bader_charge_e": -0.87, "Löwdin_charge_e": -0.46, "F–Si": {"length_Å": 1.594, "range_Å": [1.57, 1.63], "ICOHP_eV": -8.38, "ICOBI": 0.66}}], "lowest_and_highest_added_atom_over_the_starting_top_Å": [-2.09, 1.44], "mean_distance_to_the_nearest_like_added_atom_Å": {"F": 2.98}, "the_surface's_atoms": [{"atoms": "3 Si, bonded to 1 F of the added atoms", "rise_Å": 0.23, "Bader_charge_e": [0.58, 1.34], "change_of_Löwdin_charge_e": 0.55, "back_bonds_an_atom": {"before": 3.3, "kept": 2.3, "broken": 1.0}, "kept_back_bonds": {"to": "Si", "length_Å": [2.346, 2.365], "ICOHP_eV": [-5.67, -5.67], "ICOBI": [0.899, 0.869]}}, {"atoms": "1 lifted Si, bonded to 1 F of the added atoms", "rise_Å": 2.33, "Bader_charge_e": [0.88, null], "change_of_Löwdin_charge_e": 1.0, "back_bonds_an_atom": {"before": 3.0, "kept": 0.0, "broken": 3.0, "new": {"Si": 1.0}}}, {"atoms": "1 Si, bonded to 2 F of the added atoms", "rise_Å": 1.22, "Bader_charge_e": [0.88, 2.41], "change_of_Löwdin_charge_e": 0.99, "back_bonds_an_atom": {"before": 3.0, "kept": 1.0, "broken": 2.0}, "kept_back_bonds": {"to": "Si", "length_Å": [2.345, 2.344], "ICOHP_eV": [-5.69, -6.08], "ICOBI": [0.895, 0.864]}}], "broken_back_bonds_in_the_cell": 7}, "levels_eV": {"about": "The edges are the highest filled and lowest empty levels on the mesh, from the vacuum over the top face. The whole slab's are often states of its untreated back, so the upper half's take only levels with a third or more of their weight above about the starting slab's middle, and can jump by 1 eV or more as a level crosses that share. They are a thin slab's, which may be surface states, and aren't the bulk's ionisation energy or electron affinity.", "edges": {"r²SCAN+rVV10": {"before": {"whole_slab": [-6.69, -5.53], "upper_half": [-6.68, -5.53]}, "after": {"whole_slab": [-6.65, -5.35], "upper_half": [-6.84, -5.35]}}, "HSE06": {"before": {"whole_slab": [-7.07, -5.47], "upper_half": [-7.07, -5.47]}, "after": {"whole_slab": [-7.02, -5.29], "upper_half": [-7.22, -5.29]}}}, "rise_of_the_vacuum_level_over_the_held_atoms'_potential": {"r²SCAN+rVV10": -0.24, "RPBE": -0.23, "rev-vdW-DF2": -0.22, "HSE06": -0.23}}, "other_structures": {"others_that_r²SCAN+rVV10_relaxed_to_within_0.01_to_0.2_eV_a_cell": 3}, "structure": {"about": "Relaxed in r²SCAN+rVV10, in Cartesian Å, and without its 36 deepest atoms.", "cell": [[11.531, 0.0, 0.0], [-5.766, 9.986, 0.0], [0.0, 0.0, 30.0]], "added": ["F 8.50 0.61 13.57", "F 6.31 6.45 12.85", "F 2.02 3.29 12.14", "F 5.62 4.29 11.72", "F 3.55 3.59 10.08", "F 7.46 5.10 10.04"], "others": ["F -0.70 1.64 13.44", "F 4.76 9.10 13.17", "Si 9.89 0.52 12.85", "F -0.24 4.32 12.24", "F 3.86 6.02 12.20", "F 5.84 1.14 12.18", "F 8.59 4.21 12.15", "F 1.96 0.55 12.09", "F 1.83 7.87 12.09", "F -1.92 7.63 12.05", "Si 5.37 5.86 11.74", "Si 0.84 3.78 11.20", "Si 5.86 1.22 10.59", "Si 8.67 4.16 10.57", "Si 9.76 0.71 10.53", "Si 1.78 7.72 10.49", "Si 1.97 0.66 10.49", "Si -1.87 7.66 10.44", "Si 0.12 1.94 9.86", "Si 7.95 2.04 9.82", "Si -0.04 9.00 9.75", "Si 3.83 2.02 9.74", "Si 1.15 5.57 9.73", "Si 5.66 7.02 9.73", "Si -3.92 8.45 9.65", "Si 3.83 8.52 9.62", "Si -1.24 5.57 9.60", "Si 5.72 5.75 7.58", "Si 0.03 2.19 7.49", "Si 7.72 2.24 7.46", "Si 1.87 5.49 7.46", "Si 3.89 2.18 7.40", "Si 0.01 8.87 7.40", "Si -3.82 8.86 7.35", "Si -1.89 5.56 7.35", "Si 3.77 8.87 7.33"]}, "run_times": ["r²SCAN+rVV10 relaxation of the starting surface in our DFT code, with other functionals' single points (72 atoms): 404 s on 16 vCPUs (AMD EPYC).", "r²SCAN+rVV10 relaxations of a gas in our DFT code, with other functionals' single points, 8 runs (1 to 5 atoms): 29 to 1,851 s each on 8 vCPUs (AMD EPYC).", "relaxations with the treatment undone, on the learned potential PET-MAD-S (1.6): 26 s on 16 vCPUs (AMD EPYC).", "r²SCAN+rVV10 relaxations of the surfaces that products leave behind, in our DFT code, with other functionals' single points, 3 runs (70 to 74 atoms): 2,062 to 6,643 s each on 16 vCPUs (AMD EPYC, Intel Xeon).", "HSE06 single points in our DFT code, from r²SCAN+rVV10's states, 2 runs (70 to 78 atoms): 51 to 90 s each on one H100.", "a look for atoms to remove, on the learned potential PET-MAD-S (1.6): 28 s on 16 vCPUs (Intel Xeon).", "basin hopping on the learned potentials PET-MAD-XS and PET-MAD-S (1.6), 3 runs (78 atoms): 652 to 1,210 s each on 16 vCPUs (AMD EPYC, Intel Xeon).", "random changes to structures, with no calculation, 2 runs: 7 s each on 4 vCPUs (Intel Xeon).", "relaxations with a learned potential, and not DFT, 3 runs (78 atoms): 2 to 30 s each on one shared H100.", "r²SCAN+rVV10 relaxations of a coverage's candidates in our DFT code, with other functionals' single points (78 atoms): 1,530 s on 16 vCPUs (AMD EPYC)."]}